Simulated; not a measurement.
{"formula": "AgSeS5", "space_group": "P-1", "property": "band gap", "method": {"name": "HSE06, without phonons or spin–orbit coupling, but for the values that name the coupling", "program": "dft", "known_error": "In our tests on 80 compounds of Cu or Ag, HSE06 missed the measured gap by 0.35 eV on average, and was usually too narrow."}, "notes": ["Coordinates of k are in the reciprocal axes of the conventional cell."], "caution": "The crystal's structure or ground state is in some doubt; see the notes after the results.", "structure": {"cell": {"a": 5.549, "b": 7.191, "c": 10.143, "alpha": 113.85, "beta": 99.77, "gamma": 94.29}, "sites": [["Ag", "1a", 0, 0, 0], ["Ag", "1e", 0.5, 0.5, 0], ["Se", "2i", 0.0684, 0.2748, 0.9052], ["S", "2i", 0.0965, 0.0769, 0.673], ["S", "2i", 0.2879, 0.4654, 0.6116], ["S", "2i", 0.3899, 0.0714, 0.1763], ["S", "2i", 0.4048, 0.2236, 0.6512], ["S", "2i", 0.3462, 0.714, 0.818]], "relaxed_in": "r²SCAN+rVV10", "starting_structure": "a calculated one from the Alexandria database"}, "values": {"band_gap_eV": 0.93, "gap_type": "direct", "valence_top_at": "zone-boundary point k = (0.5, 0, −0.5)", "conduction_bottom_at": "zone-boundary point k = (0.5, 0, −0.5)", "least_direct_gap_eV": 0.93, "band_gap_with_spin_orbit_eV": 0.93}, "ground_state": {"method": "r²SCAN+rVV10", "program": "dft", "energy_above_hull_meV_per_atom": 120, "band_gap_eV": 0.58, "magnetic_order": "none"}, "notes_on_the_results": {"notes": ["The conduction bands are as low at a point near k = (0.35, 0.12, −0.59), to within 0.01 eV.", "Spin–orbit coupling doesn't change the gap in r²SCAN on this structure, and so is taken not to change HSE06's.", "The remaining notes are on the crystal's structure and ground state.", "The crystal's relaxation moved far from the starting structure."]}, "run_times": {"this_property": ["HSE06 single point with band energies (14 atoms, 54 k-points, bands at 7 k-points): 23 s on 32 vCPUs (AMD EPYC).", "HSE06 single point (14 atoms, 54 k-points): 19 s on 32 vCPUs (AMD EPYC).", "r²SCAN single point (14 atoms, 36 k-points): 12 s on 4 vCPUs (AMD EPYC).", "r²SCAN single point (14 atoms, 140 k-points): 14 s on 16 vCPUs (AMD EPYC).", "r²SCAN single point with band energies, 2 runs (14 atoms, 72 k-points): 10 s (bands at 45 k-points) and 15 s (bands at 216 k-points) on 16 vCPUs (AMD EPYC).", "r²SCAN+SOC single point with band energies (14 atoms, 54 k-points, with a search for the band edges over many further k-points): 19 s on 16 vCPUs (AMD EPYC).", "Together these used 39 vCPU-minutes.", "Of these, the runs added for a study of the band edges with spin–orbit coupling (methods run: r²SCAN, r²SCAN+SOC) used 16 vCPU-minutes.", "A calculation may also rest on runs that weren't added for it."]}}